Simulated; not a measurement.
{"formula": "BaLaCu10", "space_group": "Pmmm", "property": "orbital make-up of the electronic states", "method": {"name": "r²SCAN, with Löwdin's projections of the states", "program": "our DFT code", "known_error": "In our tests on 61 crystals, our DFT code and VASP agreed within 0.05 eV on a centre and 1 point on a share nine times in ten, but another choice of orbitals often changes a share by 10 to 60% of itself, and typically moves a centre by 0.1 eV, or by 0.3 for an early metal's d and 0.7 for a metal's p."}, "notes": ["Our DFT code projects the states on free atoms' orbitals, made orthogonal by Löwdin's method, and our own script averages over energy, so counts and shares are approximate.", "A shell's centre is the mean energy of the middle 80% of its filled states, over all its element's atoms, and its marks are the means around their 10% and 90% points. Its count includes its share of the bonds, so a formally empty shell has one too.", "Energies are from the Fermi level, and states are counted down to −12 eV, or −17 for Ba 5p and La 5d. A shell may have gaps between its marks, so its centre is a mean and needn't be a level. Weight in a distant band can pull a mark far out, and the centre too.", "Densities of states are of both spins, and are converged to about 5%, except beside narrow peaks and in dips. Those at the Fermi level are averaged over about 0.1 eV, so beside a steep edge they take in its tail.", "The empty d shell of Ba is projected on for the shares, and not for the counts.", "The d shells of Ba and La are wide enough to take in part of the neighbours' states, so their weight in the filled states and at the Fermi level can be too high.", "The f shell of La is empty in the free atom, so its count is mixed in from other states, and its weight in the filled states and at the Fermi level depends much on the projection.", "These states are calculated without spin–orbit coupling, which would split Ba 5p."], "caution": "Some of these results are doubtful; see the notes after them.", "structure": {"cell": {"a": 3.996, "b": 5.294, "c": 9.133}, "sites": [["Ba", "1a", 0, 0, 0], ["La", "1g", 0, 0.5, 0.5], ["Cu", "1d", 0.5, 0, 0.5], ["Cu", "1f", 0.5, 0.5, 0], ["Cu", "2q", 0, 0, 0.3386], ["Cu", "2r", 0, 0.5, 0.1729], ["Cu", "4v", 0.5, 0.2575, 0.2611]], "relaxed_in": "r²SCAN", "starting_structure": "a calculated one from the Alexandria database"}, "values": {"filled_shells": {"Ba 5p": {"electrons_per_atom": 6.0, "centre_eV": -13.56, "lower_mark_eV": -13.8, "upper_mark_eV": -12.2}, "La 5d": {"electrons_per_atom": 2.5, "centre_eV": -2.79, "lower_mark_eV": -5.5, "upper_mark_eV": -0.2}, "La 4f": {"electrons_per_atom": 0.2, "centre_eV": -2.58, "lower_mark_eV": -4.3, "upper_mark_eV": -0.3}, "Cu 3d": {"electrons_per_atom": 9.8, "centre_eV": -3.12, "lower_mark_eV": -4.2, "upper_mark_eV": -2.2}}, "states_at_the_fermi_level_per_eV_per_atom": 0.48, "mean_states_per_eV_per_atom_in_ranges_from_the_fermi_level": {"−1.5 to 0 eV": 0.34, "−0.3 to 0 eV": 0.49, "0 to 0.3 eV": 0.53, "0 to 1.5 eV": 0.52}, "shares_at_the_fermi_level_percent": {"La 5d": 21, "Cu 3d": 21, "Ba 5d": 11, "La 4f": 1, "the rest": 45}, "states_at_the_fermi_level_per_eV_per_atom_of_its_element": {"Ba 5d": 0.64, "La 5d": 1.24, "La 4f": 0.074, "Cu 3d": 0.12}}, "ground_state": {"method": "r²SCAN", "program": "our DFT code", "energy_above_hull_meV_per_atom": 40, "magnetic_order": "none"}, "notes_on_the_results": {"notes": ["Within 1.5 eV of the Fermi level the density of states, per eV and atom and averaged over about 0.1 eV, is highest (0.59) at +0.50 eV. Within 1.5 eV of the Fermi level it is lowest (0.26) at −1.20 eV.", "The rest of the states lies in shells that aren't named, such as most elements' outer s, or in no orbital, as between the atoms. At the Fermi level it is so large that the named shells are a poor description. Most metals' empty p shells aren't projected on, so their neighbours' counts and shares take in part of that weight."]}, "run_times": {"this_property": ["Our DFT code, r²SCAN single point with density of states, 2 runs (12 atoms, 252 k-points, 1,768-point k-mesh for the density of states): 42 to 47 s each on 16 vCPUs (AMD EPYC).", "Of these, the runs added for the analysis of the shells (methods run: r²SCAN) used 13 vCPU-minutes.", "Of these, the runs added for the analysis of the Fermi level (methods run: r²SCAN) used 11 vCPU-minutes.", "A calculation may also rest on runs that weren't added for it."]}}